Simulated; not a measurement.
{"formula": "BaCu2Se2", "space_group": "I4/mmm", "property": "effective masses", "method": {"name": "r²SCAN without spin–orbit coupling or phonons, as the bare bands' conductivity masses, averaged over each edge's carriers at 300 K", "program": "The DFT code and BoltzTraP2 26.3.1"}, "notes": ["A carrier's mass is the harmonic mean over directions.", "The distance to the next band is the least at one k-point, among the states within 0.1 eV of the edge.", "The remaining notes are on the crystal's structure and ground state.", "A real form can lie above another if it is made at high pressure or temperature. DFT can also misrank two forms, as r²SCAN puts rutile above anatase, and hcp Co above bcc.", "r²SCAN puts Cu's and Ag's filled d levels too high, so such a compound's gap is typically 0.6 to 1.1 eV too narrow, and can close."], "caution": "Some of these results are doubtful; see the notes after them.", "structure": {"cell": {"a": 4.038, "c": 13.185}, "sites": [["Ba", "2a", 0, 0, 0], ["Cu", "4d", 0, 0.5, 0.25], ["Se", "4e", 0, 0, 0.3621]], "relaxed_in": "r²SCAN", "starting_structure": "a measured one from the Crystallography Open Database"}, "values": {"electron_mass_mₑ": 0.32, "electron_masses_by_direction_mₑ": {"in the ab plane": 0.22, "along c": 5.7}, "electron_density_of_states_mass_mₑ": 0.54, "effective_density_of_conduction_states_at_300_K_per_cm3": 1e+19, "conduction_bottom_at": "Γ", "distance_to_the_next_conduction_band_eV": 0.86, "hole_mass_mₑ": 1.3, "hole_masses_by_direction_mₑ": {"in the ab plane": 1.4, "along c": 1.3}, "hole_density_of_states_mass_mₑ": 3.7, "effective_density_of_valence_states_at_300_K_per_cm3": 1.8e+20, "valence_top_at": "Γ", "distance_to_the_next_valence_band_eV": 0.0}, "ground_state": {"method": "r²SCAN", "program": "dft", "energy_above_hull_meV_per_atom": 28, "magnetic_order": "none"}, "notes_on_the_results": {"notes": ["The gap of these bands, 0.69 eV, is well under HSE06's with spin–orbit coupling, 1.16, so a light band's mass is probably too light.", "The remaining notes are on the crystal's structure and ground state.", "Another structure of this formula, a measured one (COD 1521194) in space group Pnma, lies 27 meV per atom below the crystal."], "on_the_method": {"known_error": "These bands' gap is far from HSE06's, which our tests don't cover, and a light band's mass can then be off by a factor of two or more."}}, "run_times": {"this_property": ["r²SCAN single point with band energies, 6 runs (5 atoms, 243 k-points): from 6 s (bands at 60 k-points) to 11 s (bands at 248 k-points) on 4 vCPUs (AMD EPYC), summing to 49 s.", "BoltzTraP2, band interpolation and Boltzmann transport (5 atoms, 4 bands, 690 irreducible k-points): 30 s on 4 vCPUs (AMD EPYC).", "Together these used 5.3 vCPU-minutes."]}}